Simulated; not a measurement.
{"formula": "Pb3EuI8", "space_group": "R-3m", "property": "effective masses", "method": {"name": "r²SCAN+rVV10 without spin–orbit coupling or phonons, as the bare bands' conductivity masses, averaged over each edge's carriers at 300 K", "program": "The DFT code and BoltzTraP2 26.3.1", "known_error": "We have no test on magnets or on bands as narrow as its holes', whose masses depend strongly on the functional, and whose real carriers often hop as small polarons."}, "notes": ["A carrier's mass is the harmonic mean over directions.", "The distance to the next band is the least at one k-point, among the states within 0.1 eV of the edge.", "A density-of-states mass is that of one band with both spins which would hold as many carriers.", "Spin–orbit coupling splits a degenerate valence top, and can make the holes' density-of-states mass lighter.", "The moments are held in their order, which a real crystal may have lost at 300 K. Another order, even of nearly the same energy, can halve or double a heavy mass.", "Values are capped at 50 mₑ. A heavier mass is only rough, and the interpolation's noise can make it far too light.", "r²SCAN+rVV10 puts europium's filled 4f states too high, so the holes here may be theirs where a real crystal's aren't.", "Coordinates of k are in the reciprocal axes of the conventional cell.", "The remaining notes are on the crystal's structure and ground state.", "r²SCAN can make the volume of a compound of divalent Eu 5% too small.", "r²SCAN puts europium's filled 4f states too high, so the real gap may be much wider than r²SCAN's.", "With spin–orbit coupling a gap in r²SCAN+rVV10 is usually too narrow, so it needn't be nearer the real one than the gap without.", "r²SCAN+rVV10 can choose the wrong magnetic order, or give one to a crystal that really has none."], "caution": "Some of these results are doubtful; see the notes after them.", "values": {"electron_mass_mₑ": 0.42, "electron_masses_by_direction_mₑ": {"in the ab plane": 0.28, "along c": 16}, "electron_density_of_states_mass_mₑ": 0.49, "effective_density_of_conduction_states_at_300_K_per_cm3": 8.6e+18, "conduction_bottom_at": "zone-boundary point k = (0, 0, 1.5)", "distance_to_the_next_conduction_band_of_its_spin_eV": 0.05, "distance_to_the_conduction_bottom_of_the_other_spin_eV": 0.0, "hole_mass_mₑ": 17, "hole_masses_by_direction_mₑ": {"in the ab plane": 11, "along c": "over 50"}, "hole_density_of_states_mass_mₑ": 6.4, "effective_density_of_valence_states_at_300_K_per_cm3": 4.1e+20, "valence_top_at": "zone-boundary point k = (0, 0, 1.5)", "distance_to_the_next_valence_band_of_its_spin_eV": 0.0, "distance_to_the_valence_top_of_the_other_spin_eV": 2.22}, "structure": {"cell": {"a": 4.583, "c": 84.479}, "sites": [["Pb", "3a", 0, 0, 0], ["Pb", "6c", 0, 0, 0.0831], ["Eu", "3b", 0, 0, 0.5], ["I", "6c", 0, 0, 0.1885], ["I", "6c", 0, 0, 0.2724], ["I", "6c", 0, 0, 0.3555], ["I", "6c", 0, 0, 0.4385]], "relaxed_in": "r²SCAN+rVV10", "starting_structure": "a calculated one, made by putting other elements into a structure from the Materials Project or the Crystallography Open Database and relaxing it with the learned potential PET-OMat"}, "ground_state": {"method": "r²SCAN+rVV10", "program": "dft", "energy_above_hull_meV_per_atom": 3, "magnetic_order": "ferromagnetic", "kind_of_order_is_decided_in_this_method": false}, "notes_on_the_results": {"notes": ["Spin–orbit coupling, which is left out, takes much of r²SCAN+rVV10's gap, so the real masses may be far from these, and even several times lighter.", "Holes, whose edge lies at the zone-boundary point k = (0, 0, 1.5): 11.3 mₑ in the ab plane and over 26000 along c, with a harmonic mean of 16.9. Their density-of-states mass, that of one band with both spins which would hold as many carriers as all their valleys do, is 6.39 mₑ. Two bands of one spin meet at the edge, to within 5 meV. The other spin's edge lies about 2.22 eV lower.", "The gap of these bands, 0.44 eV, is well under HSE06's, 2.20, so a light band's mass is probably too light.", "The remaining notes are on the crystal's structure and ground state.", "The magnetic order is undecided, since the lowest states are too close to rank with confidence."]}, "run_times": {"this_property": ["r²SCAN+rVV10 single point with band energies, 7 runs (12 atoms, 128 k-points, spin-polarised): from 16 s (bands at 27 k-points) to 2.1 min (bands at 320 k-points) on 16 vCPUs, summing to 5.6 min.", "BoltzTraP2, band interpolation and Boltzmann transport (12 atoms, 13 bands, 105 irreducible k-points): 12 s on 4 vCPUs (AMD EPYC).", "Together these used 91 vCPU-minutes."]}}